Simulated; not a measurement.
{"formula": "K2Bi(CO3)(PO4)", "space_group": "P2_1/m", "property": "orbital make-up of the electronic states", "method": {"name": "r²SCAN, with Löwdin's projections of the states", "program": "our DFT code", "known_error": "In our tests on 61 crystals, our DFT code and VASP agreed within 0.05 eV on a centre and 1 point on a share nine times in ten, but another choice of orbitals often changes a share by 10 to 60% of itself, and typically moves a centre by 0.1 eV, or by 0.3 for an early metal's d and 0.7 for a metal's p."}, "notes": ["Our DFT code projects the states on free atoms' orbitals, made orthogonal by Löwdin's method, and our own script averages over energy, so counts and shares are approximate.", "A shell's centre is the mean energy of the middle 80% of its filled states, over all its element's atoms, and its marks are the means around their 10% and 90% points. Its count includes its share of the bonds, so a formally empty shell has one too.", "What a shell has below the lowest energy that is counted, as in the 2s bands of N, O and F, is left out, so its count can be short.", "Energies are from the valence-band top, and states are counted down to −12 eV, or −17 for K 3p and Bi 6s. A shell may have gaps between its marks, so its centre is a mean and needn't be a level. Weight in a distant band can pull a mark far out, and the centre too.", "The shares of the highest filled and the lowest empty state are means over any states that are degenerate with them. Those within 0.3 eV can differ, since a flatter band nearby can outweigh that state.", "The rest of the states lies in shells that aren't named, such as most elements' outer s, or in no orbital, as between the atoms. Most metals' empty p shells aren't projected on, so their neighbours' counts and shares take in part of that weight.", "These states are calculated without spin–orbit coupling, which would split Bi 6p.", "The remaining notes are on the crystal's structure and ground state.", "With spin–orbit coupling a gap in r²SCAN is usually too narrow, so it needn't be nearer the real one than the gap without."], "values": {"filled_shells": {"K 3p": {"electrons_per_atom": 6.0, "centre_eV": -11.57, "lower_mark_eV": -11.8, "upper_mark_eV": -11.4}, "Bi 6s": {"electrons_per_atom": 1.8, "centre_eV": -8.38, "lower_mark_eV": -10.2, "upper_mark_eV": -1.1}, "Bi 6p": {"electrons_per_atom": 1.3, "centre_eV": -4.02, "lower_mark_eV": -7.1, "upper_mark_eV": -1.4}, "C 2p": {"electrons_per_atom": 1.4, "centre_eV": -5.85, "lower_mark_eV": -6.5, "upper_mark_eV": -5.2}, "P 3p": {"electrons_per_atom": 1.1, "centre_eV": -4.84, "lower_mark_eV": -5.8, "upper_mark_eV": -2.9}, "O 2p": {"electrons_per_atom": 5.0, "centre_eV": -2.85, "lower_mark_eV": -6.6, "upper_mark_eV": -0.6}}, "shares_within_0.3_eV_of_the_valence_band_top_percent": {"O 2p": 87, "Bi 6s": 9, "Bi 6p": 2, "the rest": 3}, "shares_within_0.3_eV_of_the_conduction_band_bottom_percent": {"Bi 6p": 63, "O 2p": 14, "C 2p": 1, "P 3p": 1, "the rest": 21}, "shares_of_the_highest_filled_state_percent": {"O 2p": 86, "Bi 6s": 9, "Bi 6p": 2, "the rest": 3}, "shares_of_the_lowest_empty_state_percent": {"Bi 6p": 67, "O 2p": 13, "C 2p": 1, "the rest": 18}}, "structure": {"cell": {"a": 5.898, "b": 7.091, "c": 9.833, "beta": 91.49}, "sites": [["K", "4f", 0.2617, 0.0151, 0.2164], ["Bi", "2e", 0.1862, 0.25, 0.6062], ["C", "2e", 0.2527, 0.25, 0.8835], ["P", "2e", 0.7413, 0.25, 0.4161], ["O", "2e", 0.0546, 0.25, 0.8181], ["O", "2e", 0.2702, 0.25, 0.0094], ["O", "2e", 0.4849, 0.25, 0.3942], ["O", "2e", 0.4258, 0.25, 0.8033], ["O", "2e", 0.8007, 0.25, 0.5729], ["O", "4f", 0.144, 0.5745, 0.6467]], "relaxed_in": "r²SCAN", "starting_structure": "a calculated one from the Materials Project"}, "ground_state": {"method": "r²SCAN", "program": "our DFT code", "energy_above_hull_meV_per_atom": 10, "magnetic_order": "none"}, "notes_on_the_results": {"notes": ["The highest energy at which K 3p holds most of the states is −11.31 eV, and the next band begins 0.90 eV above that.", "The remaining notes are on the crystal's structure and ground state.", "Without spin–orbit coupling, a wide gap in r²SCAN of an oxide of Bi is typically within about 10% of the measured edge of absorption."]}, "run_times": {"this_property": ["Our DFT code, r²SCAN single point with density of states (24 atoms, 60 k-points, 480-point k-mesh for the density of states): 1.7 min on 16 vCPUs (Intel Xeon)."]}}